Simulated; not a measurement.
{"series": "Core levels after adsorption of the dimethylaminosilanes on hydroxylated monoclinic ZrO₂(-111), with 4.5 bridging OH per nm²", "what_changes": "the number of amino groups", "about": "These values are gathered from the members' own records, and the series may have further members that aren't given here. A pair of members is compared in the methods that have both. The methods disagree on it if two put it in opposite orders, each by more than any stated margin, and it's otherwise too close to tell if one is within that margin. Signs are counted likewise. A percentage is null where the mean size is within the margin. Agreement between methods doesn't show that they're right.", "quantities": [{"quantity": "Si 2p3/2 binding energy from the clean face's vacuum level, in eV", "methods_and_checks": ["Plane-wave PAW DFT in VASP 6.6.1, as the difference of total energies with and without a core hole, corrected on a surface for the hole's periodic images. Each functional takes the same structure, which r²SCAN+rVV10 in our DFT code relaxed, mostly from a learned potential's proposal. Each element's binding energies are tied to one measured line, so the functionals' agreement on their size shows little, and it's their changes between members that test them. The runs have a frozen core, and on our test molecules r²SCAN's 2p shifts of Al, Si, P and S were on average 6 to 7% larger than all-electron PySCF's, by up to 0.6 eV, and some metals' were off by as large a share or more. A small shift whose initial- and final-state parts nearly cancel can be off by a larger one. A member with unlike atoms of an element gives the sort that its note names. Unless the quantity names an element, that atom can be of another element from one member to the next, as the one that binds comes first. Outside metals each face has its own zero, its vacuum level, so a change of binding energy between faces includes that of their potentials, and spectra wouldn't show it as it stands. Members can differ in their site and coverage, and their own records have the known errors."], "members": [{"member": "SiH4", "note": "2p3/2 of Si in SiH4, bonded to 4 H, and to 2 O of the surface; its sort is unchecked against measurements", "r²SCAN": 105.22, "HSE06": 105.3, "PBEsol": 105.14}, {"member": "SiH(NMe2)3", "note": "2p3/2 of Si in SiH(NMe2)3, bonded to H and 3 N; its sort is unchecked against measurements", "r²SCAN": 106.43, "HSE06": 106.51, "PBEsol": 106.33}], "agreement": {"margin": 0.1, "all methods": {"on_each_member's_sign": {"agree": 2, "disagree": 0}, "on_each_pair's_order": {"agree": 1, "disagree": 0}}, "HSE06 against r²SCAN": {"on_each_member's_sign": {"agree": 2, "disagree": 0}, "on_each_pair's_order": {"agree": 1, "disagree": 0}, "mean_difference": 0.08, "mean_absolute_difference_as_percent_of_the_mean_size": 0.1, "mean_absolute_difference_in_changes_between_members_as_percent_of_their_mean_size": 0.0}, "PBEsol against r²SCAN": {"on_each_member's_sign": {"agree": 2, "disagree": 0}, "on_each_pair's_order": {"agree": 1, "disagree": 0}, "mean_difference": -0.09, "mean_absolute_difference_as_percent_of_the_mean_size": 0.1, "mean_absolute_difference_in_changes_between_members_as_percent_of_their_mean_size": 1.7}}}, {"quantity": "shift of the named atom's line from the free molecule's, in eV", "methods_and_checks": ["Plane-wave PAW DFT in VASP 6.6.1, as the difference of total energies with and without a core hole, corrected on a surface for the hole's periodic images. Each functional takes the same structure, which r²SCAN+rVV10 in our DFT code relaxed, mostly from a learned potential's proposal. Each element's binding energies are tied to one measured line, so the functionals' agreement on their size shows little, and it's their changes between members that test them. The runs have a frozen core, and on our test molecules r²SCAN's 2p shifts of Al, Si, P and S were on average 6 to 7% larger than all-electron PySCF's, by up to 0.6 eV, and some metals' were off by as large a share or more. A small shift whose initial- and final-state parts nearly cancel can be off by a larger one. A member with unlike atoms of an element gives the sort that its note names. Unless the quantity names an element, that atom can be of another element from one member to the next, as the one that binds comes first. Outside metals each face has its own zero, its vacuum level, so a change of binding energy between faces includes that of their potentials, and spectra wouldn't show it as it stands. Members can differ in their site and coverage, and their own records have the known errors."], "members": [{"member": "SiH4", "note": "2p3/2 of Si in SiH4, bonded to 4 H, and to 2 O of the surface; counted from free SiH4's Si bonded to 4 H; its sort is unchecked against measurements", "r²SCAN": -1.88, "HSE06": -1.8, "PBEsol": -1.96}, {"member": "SiH(NMe2)3", "note": "2p3/2 of Si in SiH(NMe2)3, bonded to H and 3 N; counted from free SiH(NMe2)3's Si bonded to H and 3 N; its sort is unchecked against measurements", "r²SCAN": 0.27, "HSE06": 0.31, "PBEsol": 0.24}], "agreement": {"margin": 0.1, "all methods": {"on_each_member's_sign": {"agree": 2, "disagree": 0}, "on_each_pair's_order": {"agree": 1, "disagree": 0}}, "HSE06 against r²SCAN": {"on_each_member's_sign": {"agree": 2, "disagree": 0}, "on_each_pair's_order": {"agree": 1, "disagree": 0}, "mean_difference": 0.06, "mean_absolute_difference_as_percent_of_the_mean_size": 5.6, "mean_absolute_difference_in_changes_between_members_as_percent_of_their_mean_size": 1.9}, "PBEsol against r²SCAN": {"on_each_member's_sign": {"agree": 2, "disagree": 0}, "on_each_pair's_order": {"agree": 1, "disagree": 0}, "mean_difference": -0.055, "mean_absolute_difference_as_percent_of_the_mean_size": 5.1, "mean_absolute_difference_in_changes_between_members_as_percent_of_their_mean_size": 2.3}}}, {"quantity": "shift from the substrate's own line, of a surface atom that the species has changed, in eV", "methods_and_checks": ["Plane-wave PAW DFT in VASP 6.6.1, as the difference of total energies with and without a core hole, corrected on a surface for the hole's periodic images. Each functional takes the same structure, which r²SCAN+rVV10 in our DFT code relaxed, mostly from a learned potential's proposal. Each element's binding energies are tied to one measured line, so the functionals' agreement on their size shows little, and it's their changes between members that test them. The runs have a frozen core, and on our test molecules r²SCAN's 2p shifts of Al, Si, P and S were on average 6 to 7% larger than all-electron PySCF's, by up to 0.6 eV, and some metals' were off by as large a share or more. A small shift whose initial- and final-state parts nearly cancel can be off by a larger one. A member with unlike atoms of an element gives the sort that its note names. Unless the quantity names an element, that atom can be of another element from one member to the next, as the one that binds comes first. Outside metals each face has its own zero, its vacuum level, so a change of binding energy between faces includes that of their potentials, and spectra wouldn't show it as it stands. Members can differ in their site and coverage, and their own records have the known errors."], "members": [{"member": "SiH4", "note": "1s of surface O bonded to 3 Zr, and to Si of the species; its sort is unchecked against measurements", "r²SCAN": 0.28, "HSE06": 0.32, "PBEsol": 0.28}, {"member": "SiH(NMe2)3", "note": "3d5/2 of surface Zr bonded to 6 O, and to N of the species; the mean of 1 at -0.18 and 1 at 0.19 in r²SCAN; its sort is unchecked against measurements", "r²SCAN": 0.01, "HSE06": 0.03, "PBEsol": 0.0}], "agreement": {"margin": 0.1, "all methods": {"on_each_member's_sign": {"agree": 1, "disagree": 0, "too_close_to_tell": 1}, "on_each_pair's_order": {"agree": 1, "disagree": 0}}, "HSE06 against r²SCAN": {"on_each_member's_sign": {"agree": 1, "disagree": 0, "too_close_to_tell": 1}, "on_each_pair's_order": {"agree": 1, "disagree": 0}, "mean_difference": 0.03, "mean_absolute_difference_as_percent_of_the_mean_size": 20.7, "mean_absolute_difference_in_changes_between_members_as_percent_of_their_mean_size": 7.4}, "PBEsol against r²SCAN": {"on_each_member's_sign": {"agree": 1, "disagree": 0, "too_close_to_tell": 1}, "on_each_pair's_order": {"agree": 1, "disagree": 0}, "mean_difference": -0.005, "mean_absolute_difference_as_percent_of_the_mean_size": 3.4, "mean_absolute_difference_in_changes_between_members_as_percent_of_their_mean_size": 3.7}}}]}